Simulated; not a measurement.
{"material": "amorphous Sb₂₃Sn₉Te₆₈", "nominal_atomic_percent": {"Sb": 23.0, "Sn": 9.0, "Te": 68.0}, "how_its_cells_were_made": "A learned potential (a NEP) cooled 6 melts of about 101 atoms (starting temperature 1200 K) at 0.7 to 6.3 K/ps, under 0.3 GPa, and another, PET-MAD, annealed them. VASP, in r²SCAN+rVV10 without spin, then relaxed each glass's atoms and volume at 0 K. The melts were cooled under a load, which was chosen to bring six trial glasses near their measured densities. So fast a quench leaves more disorder than a real glass has, and the composition may really crystallise or unmix.", "remarks": ["Some of these results are doubtful; see the notes after them."], "cells": 5, "density": {"method": "The volume that VASP's r²SCAN+rVV10 gave after the learned potential's quench.", "known_error": "It was about 4% under the measured density in 32 chalcogenide glasses and films.", "g_per_cm3": 5.91}, "thermal_conductivity": {"method": "Calculated by the harmonic theory of Allen and Feldman, in r²SCAN+rVV10 without spin, by our plane-wave PAW DFT code. That relaxed each cell's atoms again at its volume, to 0.003 eV/Å, and found its force constants by perturbation theory, at 300 eV and Γ. They were interpolated to 4×4×4 wavevectors. The long-ranged forces of the Born charges are left out in every cell, where the filled and empty levels at that k-point, which may be a defect's, lie within 0.5 eV, and the levels there are smeared by 0.05 eV. A mode's diffusivity sums its couplings to the others by the heat flux, and we gave that sum's delta function a Gaussian's standard deviation of 0.25 to 0.27 meV, which is four spacings of the lower half of the modes. The modes have Bose–Einstein statistics, and the structure is frozen at every temperature. Anharmonicity, the long free paths of sound waves, any electrons' heat and a film's interfaces are left out.", "known_error": "It usually reads low, and it failed its check on changes. For about 35 chalcogenide glasses and films at room temperature, it gave a median of about 0.75 of the measured value, and 0.6 to 1.15 for eight in ten. Most bulk selenides read about 0.7, as did Ge₂Sb₂Te₅, the best-measured film, while one laboratory's films and two Te-rich glasses mostly read high. It followed the changes among bulk Ge–Ga–Se glasses, but among like tellurides it did worse than assuming none. Other temperatures are unchecked, and many such glasses soften or crystallise below 600 K.", "numerical_tests": "In tests on about ten chalcogenide cells, another k-point moved the value at 300 K by up to 4%, and the recommended 500 eV by about 1% at most. Leaving out the Born charges' forces lowered it by 2 to 6%. VASP's force constants, with our own sum, gave 7% more in one cell. Twice the atoms moved GeSe₂'s by −1 ± 3%.", "cautions": ["Some of these results are doubtful; see the notes after them."], "at_300_k_w_per_m_k": 0.167, "its_standard_error_over_the_cells": 0.003, "by_cell_at_300_k_w_per_m_k": {"1": 0.169, "2": 0.173, "3": 0.172, "4": 0.164, "5": 0.158}, "thermal_diffusivity_at_300_k_mm2_per_s": 0.145, "by_temperature_w_per_m_k": {"100 K": 0.157, "150 K": 0.163, "200 K": 0.165, "250 K": 0.167, "300 K": 0.167, "400 K": 0.168, "500 K": 0.168, "600 K": 0.168}, "notes_on_the_results": {"cautions": ["In cells 1, 2, 3 and 4, some interpolated modes away from Γ are imaginary, and are left out."]}}, "minimum_thermal_conductivity": {"method": "Cahill and Pohl's formula, for comparison, with the speeds of sound from Voigt's averages of VASP's r²SCAN+rVV10 elastic constants. For those a learned potential proposed how the ions follow a strain.", "known_error": "It reads high. For about 35 chalcogenides, the value at 300 K was a median 1.3 times the measured one, and 1.1 to 2.1 for eight in ten. Such cells' Young's moduli average about 14% under the measured ones, so the speeds are probably a little low.", "longitudinal_and_transverse_speeds_km_per_s": [2.24, 1.16], "at_300_k_w_per_m_k": 0.23, "at_high_temperature_w_per_m_k": 0.24}, "thermodynamics": {"method": "Our harmonic sums over the same r²SCAN+rVV10 modes of our DFT code, at constant volume.", "known_error": "They weren't checked against measurements. They leave out anharmonicity, expansion, the glass transition and the configurational entropy.", "heat_capacity_j_per_g_k": {"100 K": 0.17, "150 K": 0.185, "200 K": 0.191, "250 K": 0.193, "300 K": 0.195, "400 K": 0.197, "500 K": 0.197, "600 K": 0.198}, "vibrational_entropy_at_300_k_j_per_k_and_mole_of_atoms": 51.3, "zero_point_energy_mev_per_atom": 16.2}, "vibrations": {"method": "Our sums over the same harmonic r²SCAN+rVV10 modes and Allen–Feldman diffusivities of our DFT code, with the cells pooled. A participation ratio is 1 where all atoms share a mode's energy equally.", "known_error": "They weren't checked against measurements. In four cells of various glasses, VASP's wavenumbers agreed within about 5 cm⁻¹ (root mean square). So small a cell describes the lowest band poorly, and overstates a localised mode's participation ratio.", "columns": ["per cent of the modes", "their mean diffusivity in mm²/s", "per cent of the conductivity at 300 K", "their mean participation ratio at Γ"], "by_wavenumber_per_cm": {"0 to 20": [3.9, 0.546, 15.1, 0.42], "20 to 40": [13.7, 0.274, 26.4, 0.52], "40 to 60": [17.8, 0.194, 24.0, 0.51], "60 to 80": [15.5, 0.141, 15.2, 0.44], "80 to 100": [10.7, 0.086, 6.4, 0.28], "100 to 120": [9.4, 0.065, 4.2, 0.23], "120 to 140": [10.1, 0.062, 4.3, 0.26], "140 to 160": [11.6, 0.045, 3.5, 0.24], "160 to 180": [6.8, 0.019, 0.9, 0.11], "180 to 200": [0.5, 0.001, 0.0, 0.03]}}, "notes_on_the_results": {"remarks": ["3 of the 6 melts showed Bragg peaks at first, and ended amorphous only when cooled again, faster.", "1 of the 6 melts ended with crystallites or stacked layers, and is left out."]}, "run_times": ["r²SCAN+rVV10 relaxation, perturbation theory and Allen–Feldman sums in our DFT code, 5 runs (97 to 103 atoms): 2,839 to 3,767 s each on 16 vCPUs (AMD EPYC)."]}